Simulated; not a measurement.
{"formula": "MnB2I8", "space_group": "C2/m", "property": "effective masses", "method": {"name": "r²SCAN+U+rVV10 without spin–orbit coupling or phonons, as the bare bands' conductivity masses, averaged over each edge's carriers at 300 K", "program": "The DFT code and BoltzTraP2 26.3.1", "known_error": "We have no test on magnets, whose masses depend strongly on the functional and the U."}, "notes": ["A carrier's mass is the harmonic mean over directions.", "The distance to the next band is the least at one k-point, among the states within 0.1 eV of the edge.", "Spin–orbit coupling on its heavy atoms can change the masses markedly.", "The moments are held in their order, which a real crystal may have lost at 300 K. Another order, even of nearly the same energy, can halve or double a heavy mass.", "These masses can depend strongly on the U, and with the same U two codes differed by a quarter in one of our tests. Real carriers in such a crystal may hop as small polarons, which are left out.", "The remaining notes are on the crystal's structure and ground state.", "In our tests on five chlorides and bromides, the gap in r²SCAN with a U was up to 1.5 eV too narrow.", "r²SCAN+U+rVV10 can choose the wrong magnetic order, or give one to a crystal that really has none."], "values": {"electron_mass_mₑ": 1.2, "electron_masses_by_direction_mₑ": {"at 20° from [101]": 1.0, "along b": 1.2, "at 15° from [10−1]": 1.8}, "electron_density_of_states_mass_mₑ": 1.9, "effective_density_of_conduction_states_at_300_K_per_cm3": 6.7e+19, "distance_to_the_next_conduction_band_of_its_spin_eV": 0.14, "hole_mass_mₑ": 1.2, "hole_masses_by_direction_mₑ": {"at 16° from [10−1]": 0.68, "along b": 1.1, "at 19° from [101]": 9.6}, "hole_density_of_states_mass_mₑ": 1.6, "effective_density_of_valence_states_at_300_K_per_cm3": 5e+19, "distance_to_the_next_valence_band_of_its_spin_eV": 0.18}, "structure": {"cell": {"a": 12.339, "b": 10.089, "c": 6.463, "beta": 96.71}, "sites": [["Mn", "2a", 0, 0, 0], ["B", "4i", 0.2018, 0, 0.6567], ["I", "4i", 0.1987, 0, 0.3072], ["I", "4i", 0.3766, 0, 0.7871], ["I", "8j", 0.1137, 0.1815, 0.7635]], "relaxed_in": "r²SCAN+U+rVV10 (U = 1.7 eV on Mn)", "starting_structure": "a guess, made by putting other elements into a known structure and scaling its cell"}, "ground_state": {"method": "r²SCAN+U+rVV10", "program": "dft", "energy_above_hull_meV_per_atom": 52, "magnetic_order": "antiferromagnetic"}, "notes_on_the_results": {"notes": ["The magnetic cell is twice as large as the crystal's primitive cell. That folds the bands, so the next band can be the same one, brought from another wavevector."]}, "run_times": {"this_property": ["r²SCAN+U+rVV10 single point with band energies, 7 runs (22 atoms, 48 k-points, spin-polarised): from 22 s (bands at 1 k-point) to 6.8 min (bands at 320 k-points) on 16 vCPUs (Intel Xeon), summing to 21 min.", "BoltzTraP2, band interpolation and Boltzmann transport (22 atoms, 16 bands, 451 irreducible k-points): 14 s on 4 vCPUs (Intel Xeon).", "Together these used 5.7 vCPU-hours."]}}